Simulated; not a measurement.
{"formula": "CuTeF6", "space_group": "P-1", "property": "band gap", "method": {"name": "HSE06, without phonons or spin–orbit coupling", "program": "dft", "known_error": "In our tests on 44 magnetic insulators of 3d metals, HSE06 missed the measured gap, mostly an edge of absorption, by 0.7 eV on average, and was usually too wide."}, "notes": ["Whether the gap is direct is judged in the zone of the magnetic cell, which is twice as large as the crystal's primitive cell and folds its bands.", "Excitations within a partly filled d shell can absorb light far below this gap.", "HSE06 with spin–orbit coupling isn't set up here for magnets.", "Spin–orbit coupling, which is left out, may change this gap.", "The remaining notes are on the crystal's structure and ground state.", "r²SCAN can choose the wrong magnetic order, or give one to a crystal that really has none."], "values": {"band_gap_eV": 2.66, "gap_type": "indirect", "least_direct_gap_eV": 2.98, "band_gap_with_spin_orbit_eV": null, "sizes_of_the_largest_moments_within_atomic_spheres_μB": {"Cu": 0.83}}, "structure": {"cell": {"a": 5.202, "b": 5.234, "c": 5.588, "alpha": 62.85, "beta": 89.7, "gamma": 62.15}, "sites": [["Cu", "1a", 0, 0, 0], ["Te", "1f", 0.5, 0, 0.5], ["F", "2i", 0.1235, 0.1198, 0.2403], ["F", "2i", 0.2348, 0.1316, 0.7548], ["F", "2i", 0.3947, 0.4843, 0.2587]], "relaxed_in": "r²SCAN", "starting_structure": "a calculated one from the Alexandria database"}, "ground_state": {"method": "r²SCAN", "program": "dft", "energy_above_hull_meV_per_atom": 119, "band_gap_eV": 0.26, "band_gap_with_spin_orbit_eV": 0.25, "magnetic_order": "antiferromagnetic"}, "notes_on_the_results": {"notes": ["The remaining notes are on the crystal's structure and ground state.", "The crystal's relaxation began in space group R-3 with 8 atoms in the primitive cell, and didn't keep that symmetry."]}, "run_times": {"this_property": ["HSE06 single point with band energies, 3 runs (16 atoms, 32 k-points, spin-polarised): from 42 s (bands at 1 k-point) to 64 s (bands at 14 k-points) on 16 vCPUs (AMD EPYC), summing to 2.5 min."]}}